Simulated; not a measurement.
{"formula": "Tl3Sc2PuSe6", "space_group": "C2/m", "property": "magnetic ordering temperature, exchange couplings and magnons", "method": {"name": "r²SCAN+rVV10 fit to collinear orders' energies, with a classical Monte Carlo", "program": "The DFT code and UppASD 6.0.2", "known_error": "Our tests had too few crystals with such spins to give its error."}, "notes": ["These values belong to the calculated collinear order, which may well not be the real one, and another order would have others.", "The couplings are from the energies of collinear orders, with the relaxed crystal held. 10 runs were made, in cells of up to 24 atoms. The k-meshes have 30 to 32 points. The order's distortion, which is averaged out of the structure, is left out of these runs too. It lowers the calculated order, so the model can understate that order's stability and its ordering temperature.", "The Curie–Weiss temperature is much rougher than an ordering temperature, and can have the wrong sign where couplings compete.", "With the same couplings, quantum spins S would have mean-field and Curie–Weiss temperatures (S + 1)/S times as large as these classical ones.", "The remaining notes are on the crystal's structure and ground state.", "A partly filled 5f shell has several states in r²SCAN, and a calculation can end in one that is up to 0.1 eV per atom above the lowest, with another gap and another ranking of the magnetic orders.", "r²SCAN puts the filled 5f levels of plutonium too high and the empty ones too low, so the real gap may be much wider than r²SCAN's.", "r²SCAN+rVV10 can choose the wrong magnetic order, or give one to a crystal that really has none."], "caution": "Some of these results are doubtful; see the notes after them.", "structure": {"cell": {"a": 7.006, "b": 12.123, "c": 7.985, "beta": 106.98}, "sites": [["Tl", "2a", 0, 0, 0], ["Tl", "4g", 0, 0.3386, 0], ["Sc", "4h", 0, 0.167, 0.5], ["Pu", "2d", 0, 0.5, 0.5], ["Se", "4i", 0.2143, 0, 0.6966], ["Se", "8j", 0.2429, 0.3243, 0.7014]], "relaxed_in": "r²SCAN+rVV10", "starting_structure": "a calculated one from the Alexandria database"}, "values": {"neel_temperature_K": null}, "ground_state": {"method": "r²SCAN+rVV10", "program": "dft", "energy_above_hull_meV_per_atom": 8, "magnetic_order": "antiferromagnetic"}, "notes_on_the_results": {"notes": ["The fit is too poor for any of the figures below to be given as a value. Such a misfit comes from couplings of more than two spins, from orbitals that are filled differently in different orders, or from longer couplings than could be fitted.", "They are fitted to E = −Σ J e·e over pairs of unit vectors, so a positive J favours parallel spins. There are 4 couplings, out to 9.0 Å, which take in those of longer bonds. Of the couplings, 3 are too small to tell from none, and taken as none. The fit misses the energies by 0.35 meV per spin, where those energies span 1.6 meV per spin. The spins are Pu 5.0 μB, by the orders' net moments. Spin–orbit coupling is left out, and the functional describes the f moments of Pu badly, so what follows may be far from the truth.", "The chief couplings in meV, each with the first atom's number of such neighbours and how their spins lie: Pu–Pu −0.54 (2 at 8.95 Å, opposed).", "All of one atom's couplings add up to: Pu +1.09 meV. In such a sum each counts as positive where it favours this order. In the model, parallel spins lie 1.1 meV per spin above this order, with the structure held.", "In the model this order is stable against every small turn, so no spiral, canting or other order lies lower.", "In a classical Monte Carlo (UppASD) it orders at 0.14 K, against 4.2 K in mean field. Its couplings of over a twentieth of the strongest join the spins only into chains. The Monte Carlo's figure then rests on what little holds the order together, and on the shape of the sample that was simulated, so it isn't given as a value. Whether and where the real crystal orders would also depend on quantum fluctuations and on the anisotropy, which is left out. The Curie–Weiss temperature is −4.2 K for these classical spins.", "Magnons, by UppASD's linear spin-wave theory without anisotropy: their band is 0.43 meV wide, and long waves travel at 0.59 km/s in the fastest direction. The long waves' speed in the slowest direction couldn't be settled. But the long waves depend too much on distant couplings for that to be given as a value.", "The remaining notes are on the crystal's structure and ground state.", "The ground state's moments on plutonium are the spins alone, without the orbital moments that spin–orbit coupling brings. The real moments on plutonium, and their order, may be quite different, or they may vanish.", "In its magnetic order, a distortion strains the crystal by up to 0.3%, which is averaged out in the structure that is given.", "The ground state's band edges weren't searched for again with spin–orbit coupling, so its gap with that may be too wide."]}, "run_times": {"this_property": ["r²SCAN+rVV10 single point, 10 runs (24 atoms, spin-polarised): from 45 s (30 k-points) to 24 min (32 k-points) on 16 vCPUs, summing to 62 min.", "UppASD, classical Heisenberg Monte Carlo temperature scan with the model's ground state and spin waves (2 spins and 2 couplings per cell, supercells of some thousands of spins): 21 s on 16 vCPUs (AMD EPYC).", "Together these used 17 vCPU-hours."]}}